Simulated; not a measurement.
{"formula": "KNa(SH)2", "space_group": "C2/m", "property": "electric field gradients and quadrupole couplings", "method": {"name": "r²SCAN+rVV10", "program": "dft", "known_error": "In our tests on 74 crystals, 83 quadrupole couplings of various elements lay typically 10% from the measured ones, and within 25% four times in five, though small ones can be far off."}, "notes": ["The gradients are for atoms at rest. Vzz is the tensor's principal value of largest size. A coupling is the size of eQVzz/h, for the isotope's tabulated quadrupole moment Q (Stone, IAEA, INDC(NDS)-0833, 2021).", "Our tests had no ²H.", "The remaining notes are on the crystal's structure and ground state.", "The gap in r²SCAN+rVV10 is typically 20 to 30% too narrow, by our tests."], "values": {"sites": {"K": {"Vzz_1e21_V_per_m2": 1.42, "asymmetry": 0.64, "isotope": "39K", "quadrupole_coupling_size_MHz": 2.07, "highest_NQR_line_MHz": 1.1}, "Na": {"Vzz_1e21_V_per_m2": 0.43, "asymmetry": 0.2, "Vzz_axis": "towards a neighbouring S", "isotope": "23Na", "quadrupole_coupling_size_MHz": 1.09, "highest_NQR_line_MHz": 0.55}, "H": {"Vzz_1e21_V_per_m2": 2.16, "asymmetry": 0.01, "isotope": "2H", "quadrupole_coupling_size_MHz": 0.149, "highest_NQR_line_MHz": 0.112}, "S": {"Vzz_1e21_V_per_m2": 17.9, "asymmetry": 0.0, "isotope": "33S", "quadrupole_coupling_size_MHz": 30.0, "highest_NQR_line_MHz": 15.0}}}, "structure": {"cell": {"a": 6.579, "b": 4.416, "c": 7.865, "beta": 90.34}, "sites": [["K", "2a", 0, 0, 0], ["Na", "2c", 0, 0, 0.5], ["H", "4i", 0.4344, 0, 0.7127], ["S", "4i", 0.3611, 0, 0.2734]], "relaxed_in": "r²SCAN+rVV10", "starting_structure": "a calculated one from the Open Quantum Materials Database"}, "ground_state": {"method": "r²SCAN+rVV10", "program": "dft", "energy_above_hull_meV_per_atom": 10, "magnetic_order": "none"}, "notes_on_the_results": {"notes": ["The remaining notes are on the crystal's structure and ground state.", "The crystal's relaxation began in space group C2 with 6 atoms in the primitive cell, and ended within 0.03 Å of the higher symmetry of space group C2/m."]}, "run_times": {"this_property": ["r²SCAN+rVV10 single point with electric field gradients (6 atoms, 336 k-points): 15 s on 4 vCPUs (Intel Xeon)."]}}